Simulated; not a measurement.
{"formula": "MgIrCuSn", "space_group": "F-43m", "property": "Mössbauer parameters", "of": {"nucleus": "193Ir"}, "method": {"name": "r²SCAN", "program": "dft", "known_error": "In our tests its isomer shifts missed 7 measured ones by 0.12 mm/s on average, of a range of 2.5, but none was in an alloy."}, "notes": ["The parameters are for atoms at rest. They are calculated with harder PAW data than usual. Velocities are for the γ ray of 73 keV.", "The isomer shift is against Ir metal, from the density at the nucleus by a straight line that is fitted to the measured shifts of 7 sites. So few sites make the known error itself unsure, and five of them are complex ions, which we calculated in salts of our own choice.", "The values leave out spin–orbit coupling."], "structure": {"cell": {"a": 6.326}, "sites": [["Mg", "4a", 0, 0, 0], ["Ir", "4c", 0.25, 0.25, 0.25], ["Cu", "4d", 0.75, 0.75, 0.75], ["Sn", "4b", 0.5, 0.5, 0.5]], "relaxed_in": "r²SCAN", "starting_structure": "a calculated one from the Open Quantum Materials Database"}, "values": {"sites": {"Ir": {"isomer_shift_mm_per_s": -0.05, "quadrupole_splitting_mm_per_s": 0}}}, "ground_state": {"method": "r²SCAN", "program": "dft", "energy_above_hull_meV_per_atom": 106, "magnetic_order": "none"}, "notes_on_the_results": {"notes": ["By Löwdin's projections, Ir's d orbitals hold 8.53 electrons. These counts move charge from anions to cations, so they compare only between sites with like neighbours, and to about 0.03 electron."]}, "run_times": {"this_property": ["r²SCAN single point with electric field gradients, 2 runs (4 atoms, 800 eV cutoff): 93 s (18×18×18 k-mesh) and 2.9 min (25×25×25 k-mesh) on 4 vCPUs (Intel Xeon).", "r²SCAN single point (4 atoms, 15×15×15 k-mesh): 18 s on 4 vCPUs (Intel Xeon).", "Together these used 19 vCPU-minutes."]}}